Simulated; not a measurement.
{"formula": "K2LaSmSe4", "space_group": "P2/m", "property": "relaxed structure and formation energy", "method": {"name": "r²SCAN+rVV10", "program": "our DFT code"}, "notes": ["A learned potential took the relaxation's first steps, and DFT finished it. No distortion of lower symmetry was looked for, except any that an order of spins or orbitals brings, so the crystal may be unstable against one.", "The hull is built from a list of measured and predicted phases of these elements, in the same method. Most of those were relaxed by a learned potential and then loosely by DFT, which in a few left the potential's cell as it was.", "A label such as K1 counts that element's sites, in the structure's order.", "The formation energy is relative to bcc K, double hcp La, rhombohedral Sm and trigonal Se.", "Our list of phases has no other structure of this formula, so none was compared.", "Sm is calculated as trivalent, with its 4f electrons held in the core, so their moment and levels are left out. Its PAW file is pslibrary's, regenerated with an added f projector that was set by agreement with VASP.", "Holding 4f in the core leaves false steps in formation energy from one lanthanide to the next. The energy above the hull mostly cancels these steps. A frozen 4f shell overstates the lanthanides' contraction. In our r²SCAN tests against measured cells, insulators' volumes were typically 2% too large with Pr or Nd and 1 to 2% too small with Dy to Tm, against 0.5% too large with Y, La or Lu. Sm's empty 4f level may really lie below the conduction band, and narrow the gap.", "The gap in r²SCAN+rVV10 is usually too narrow, unless a real 4f level lies inside it."], "structure": {"cell": {"a": 7.51, "b": 4.333, "c": 7.957, "beta": 108.33}, "sites": [["K", "1a", 0, 0, 0], ["K", "1e", 0.5, 0.5, 0], ["La", "1f", 0, 0.5, 0.5], ["Sm", "1g", 0.5, 0, 0.5], ["Se", "2m", 0.2453, 0, 0.7151], ["Se", "2n", 0.2688, 0.5, 0.2876]], "relaxed_in": "r²SCAN+rVV10", "before_relaxation": {"source": "a calculated one from the Alexandria database", "space_group": "P2/m", "cell": {"a": 7.573, "b": 4.371, "c": 8.095, "beta": 108.13}, "sites": [["K", "1a", 0, 0, 0], ["K", "1e", 0.5, 0.5, 0], ["La", "1f", 0, 0.5, 0.5], ["Sm", "1g", 0.5, 0, 0.5], ["Se", "2m", 0.243, 0, 0.7111], ["Se", "2n", 0.2694, 0.5, 0.2909]]}}, "values": {"formation_energy_eV_per_atom": -2.069, "energy_above_hull_meV_per_atom": 4, "band_gap_eV": 2.35, "gap_is_direct": false, "least_direct_gap_eV": 2.37, "density_g_per_cm3": 4.62, "volume_Å3_per_atom": 30.73, "magnetic_order_without_4f_moments": "none", "dimensions_of_bonding": 3, "is_polar": false, "nearest_neighbours_Å": {"Sm–Se": 2.94, "La–Se": 3.01, "K–Se": 3.28}, "neighbours": {"K1": "6 Se (4 at 3.33 and 2 at 3.34 Å) [KSe₆ octahedron, angles 81 to 99°]", "K2": "6 Se at 3.28 Å [KSe₆ octahedron, angles 81 to 99°]", "La": "6 Se at 3.01 Å [LaSe₆ octahedron, angles 85 to 95°]", "Sm": "6 Se (2 at 2.94 and 4 at 2.95 Å) [SmSe₆ octahedron, angles 86 to 94°]", "Se1": "1 Sm at 2.94 Å, 2 La at 3.01 Å and 3 K (2 at 3.28 and 1 at 3.34 Å)", "Se2": "2 Sm at 2.95 Å, 1 La at 3.01 Å and 3 K (1 at 3.28 and 2 at 3.33 Å)"}, "lowest_mixture_of_other_formulas": [{"formula": "KLaSe2", "space_group": "R-3m", "share_of_atoms": 0.5, "formation_energy_eV_per_atom": -2.097, "structure_is_by_analogy": true}, {"formula": "KSmSe2", "space_group": "R-3m", "share_of_atoms": 0.5, "formation_energy_eV_per_atom": -2.05, "structure_is_from": "the Materials Project"}], "energy_above_that_mixture_meV_per_atom": 4}, "notes_on_the_results": {"notes": ["Through its 6 Se, La shares edges with 2 La and 4 Sm. Through its 6 Se, Sm shares edges with 4 La and 2 Sm. That count leaves out K.", "No moments survive from a start with parallel spins.", "The band gap is indirect, from Γ to the zone-boundary point k = (0.5, 0.5, −0.5). The least direct gap lies at Γ. Here k is in the reciprocal axes of the conventional cell."], "on_the_method": {"known_error": "On compounds with a large volume per atom in our tests, it missed measured formation enthalpies by 0.06 eV per atom and volumes by 1.7% on average. Its competing phases and elements may have used any of our builds. Put on one zero, their energies agreed within 0.13 meV per atom in nine of ten, but about one magnetic run in fifty ended in another state."}}, "run_times": {"relaxation_and_ground_state": ["The learned potential PET-OMat, first guess at the structure, which DFT may not use (8 atoms): 12 s on 4 vCPUs (AMD EPYC).", "Our DFT code, r²SCAN+rVV10 single point, 2 runs (8 atoms): 19 s (36 k-points, spin-polarised) and 29 s (168 k-points) on 4 vCPUs (Intel Xeon).", "Our DFT code, r²SCAN+rVV10 relaxation (8 atoms, 36 k-points, 5 steps): 22 s on 4 vCPUs (Intel Xeon).", "Our DFT code, r²SCAN+rVV10 single point with band energies (8 atoms, 36 k-points, bands at 108 k-points): 14 s on 16 vCPUs (Intel Xeon).", "Our DFT code, r²SCAN+rVV10 single point with band energies (8 atoms, 36 k-points, bands at 20 k-points): 15 s on 4 vCPUs (Intel Xeon).", "Together these used 10 vCPU-minutes."]}}